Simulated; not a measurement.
{"formula": "BaUTaO6", "space_group": "P-31c", "property": "refractive index and optical absorption", "method": {"name": "r²SCAN+U by independent particles, moved to HSE06's gap, without excitons, local fields, phonons or spin–orbit coupling", "program": "dft", "known_error": "We have no test on magnets, and in our tests on 54 other crystals with direct gaps over 1.2 eV, it missed the refractive index measured below the gap by 3% on average."}, "notes": ["In a magnet one shift for all transitions is crude, and those within an ion's own shell, which colour many such crystals, are missing. With uranium, spin–orbit coupling could lower the edge by anything from almost nothing to about 1.2 eV, and no value from this spectrum is corrected for that. If p, d or f levels of uranium form a band edge, spin–orbit coupling mixes them, which can brighten a weak or forbidden transition, though not one that parity forbids, and can shrink the spread between polarisations. r²SCAN+U misplaces the f levels of uranium, so the transitions from or to them are unreliable.", "Spin–orbit coupling, which is left out, splits a partly filled f shell, and may change the gap and this spectrum markedly.", "The onsets share the error of HSE06's gap. We have no test on such magnets, and in our tests on four magnetic dioxides of actinides HSE06 missed the measured gap by 0.3 eV on average.", "The remaining notes are on the crystal's structure and ground state.", "The ground state's moments on uranium are the spins alone, without the orbital moments that spin–orbit coupling brings. The real moments on uranium, and their order, may be quite different, or they may vanish.", "In our tests on UO₂, CeO₂ and CeF₃, the gap in r²SCAN+U was about 1 to 3 eV too narrow (against the measured gaps in Chen and Kaltsoyannis, J. Phys. Chem. C 126, 11426, 2022; Lukens et al., Chemical Science, 2023; and Itoh et al., Journal of Luminescence, 2009).", "With spin–orbit coupling a gap in r²SCAN+U is usually too narrow, so it needn't be nearer the real one than the gap without.", "r²SCAN+U can choose the wrong magnetic order, or give one to a crystal that really has none."], "caution": "The crystal's structure or ground state is in some doubt; see the notes after the results.", "structure": {"cell": {"a": 5.631, "c": 11.145}, "sites": [["Ba", "2b", 0, 0, 0], ["U", "2c", "1/3", "2/3", 0.25], ["Ta", "2d", "2/3", "1/3", 0.25], ["O", "12i", 0.0205, 0.3919, 0.651]], "relaxed_in": "r²SCAN+U (U = 1 eV on uranium)", "starting_structure": "a calculated one from the Alexandria database"}, "values": {"refractive_index_at_long_wavelengths": 1.93, "electronic_permittivity": 3.74, "refractive_index_at_589_nm": 1.97, "refractive_index_at_589_nm_by_polarisation": {"across c": 2.03, "along c": 1.86}, "birefringence_at_long_wavelengths": 0.147, "birefringence_at_589_nm": 0.162, "abbe_number": 33, "onset_of_direct_absorption_at_1_per_μm_eV": 5.14, "onset_above_band_gap_eV": 1.57, "onset_of_direct_absorption_at_10_per_μm_eV": 5.52, "direct_absorption_at_589_nm_per_μm": 0, "efficiency_of_an_ideal_solar_cell_0.5_μm_thick_by_direct_absorption_percent": 0.1}, "ground_state": {"method": "r²SCAN+U", "program": "dft", "energy_above_hull_meV_per_atom": 35, "magnetic_order": "ferromagnetic", "kind_of_order_is_decided_in_this_method": false}, "notes_on_the_results": {"notes": ["Every transition is moved up by 1.28 eV, which makes the least direct gap 3.59 eV, as in HSE06. That is also its band gap, to within 0.02 eV.", "The transition across r²SCAN+U's least direct gap, at M, is forbidden or nearly so: its Kane energy 2|p|²/m is under 0.01 eV. The first transition at that point whose mean Kane energy is 1 eV or more lies 2.07 eV higher.", "Direct absorption that is under 1 per μm, but can still matter in a thick piece, begins at the least direct gap of 3.59 eV.", "Some polarisation reaches 1 per μm at 5.12 eV, and at 5.21 eV all of them do, a spread of 0.09 eV. By axis, it is first reached at 5.12 eV across c and 5.21 eV along c.", "Up to 11 eV, the mean ε₂, smoothed by 0.1 eV, has peaks of 4.3 at 6.0 eV, 4.9 at 7.4 eV, 3.4 at 8.3 eV and 3.5 at 9.7 eV.", "The remaining notes are on the crystal's structure and ground state.", "The magnetic order is undecided, since the lowest states are too close to rank with confidence."]}, "run_times": {"this_property": ["HSE06 single point, 2 runs (18 atoms, 32 k-points, spin-polarised): 99 s to 1.9 min each on 16 vCPUs (Intel Xeon).", "PBEsol+U single point, 2 runs (18 atoms, 12 k-points, spin-polarised): 9 to 18 s each on 4 vCPUs (Intel Xeon).", "PBEsol+U search for the lowest filling of the orbitals (18 atoms, 12 k-points, spin-polarised, light settings): 38 s on 4 vCPUs (Intel Xeon).", "r²SCAN+U single point with independent-particle optics, 2 runs (18 atoms, 196 k-points, spin-polarised): 69 s (1 k-point for the optics, 72 empty bands) and 22 min (106 empty bands, k·p interpolation between the k-points) on 16 vCPUs (Intel Xeon).", "Together these used 7.1 vCPU-hours."]}}